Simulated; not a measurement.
{"formula": "RhV3O9", "space_group": "C2/c", "property": "electric field gradients and quadrupole couplings", "method": {"name": "r²SCAN", "program": "dft", "known_error": "In our tests on 74 crystals, 83 quadrupole couplings of various elements lay typically 10% from the measured ones, and within 25% four times in five, though small ones can be far off."}, "notes": ["The gradients are for atoms at rest. Vzz is the tensor's principal value of largest size. A coupling is the size of eQVzz/h, for the isotope's tabulated quadrupole moment Q (Stone, IAEA, INDC(NDS)-0833, 2021). A site's number counts its element's sites in the structure's order."], "caution": "The crystal's structure or ground state is in some doubt; see the notes after the results.", "structure": {"cell": {"a": 13.935, "b": 6.967, "c": 9.969, "beta": 125.88}, "sites": [["Rh", "4c", 0.25, 0.25, 0], ["V", "4e", 0, 0.4777, 0.25], ["V", "8f", 0.1231, 0.101, 0.1824], ["O", "4a", 0, 0, 0], ["O", "8f", 0.075, 0.3292, 0.1974], ["O", "8f", 0.1002, 0.3889, 0.9119], ["O", "8f", 0.1611, 0.0361, 0.8431], ["O", "8f", 0.2353, 0.1239, 0.1666]], "relaxed_in": "r²SCAN", "starting_structure": "a calculated one from the Alexandria database"}, "values": {"sites": {"Rh": {"Vzz_1e21_V_per_m2": -2.16, "asymmetry": 0.63}, "V1": {"Vzz_1e21_V_per_m2": 5.08, "asymmetry": 0.73, "Vzz_axis": "at 78° to its shortest bond (to O)", "isotope": "51V", "quadrupole_coupling_size_MHz": 6.39, "highest_NQR_line_MHz": 1.29}, "V2": {"Vzz_1e21_V_per_m2": -2.91, "asymmetry": 0.57, "Vzz_axis": "at 33° to its shortest bond (to O)", "isotope": "51V", "quadrupole_coupling_size_MHz": 3.65, "highest_NQR_line_MHz": 0.756}, "O1": {"Vzz_1e21_V_per_m2": 4.56, "asymmetry": 0.73, "isotope": "17O", "quadrupole_coupling_size_MHz": 2.82, "highest_NQR_line_MHz": 0.78}, "O2": {"Vzz_1e21_V_per_m2": 4.28, "asymmetry": 0.45, "isotope": "17O", "quadrupole_coupling_size_MHz": 2.65, "highest_NQR_line_MHz": 0.766}, "O3": {"Vzz_1e21_V_per_m2": 6.63, "asymmetry": 0.56, "isotope": "17O", "quadrupole_coupling_size_MHz": 4.1, "highest_NQR_line_MHz": 1.17}, "O4": {"Vzz_1e21_V_per_m2": 6.34, "asymmetry": 0.5, "isotope": "17O", "quadrupole_coupling_size_MHz": 3.93, "highest_NQR_line_MHz": 1.13}, "O5": {"Vzz_1e21_V_per_m2": 6.28, "asymmetry": 0.42, "isotope": "17O", "quadrupole_coupling_size_MHz": 3.89, "highest_NQR_line_MHz": 1.13}}}, "ground_state": {"method": "r²SCAN", "program": "dft", "energy_above_hull_meV_per_atom": 3, "magnetic_order": "none"}, "notes_on_the_results": {"notes": ["By Löwdin's projections, V1's d orbitals hold 3.24 electrons, and dxy + dx²−y² − (dxz + dyz)/2 − dz² is +0.21, with z along the axis of Vzz; V2's d orbitals hold 3.25 electrons, and dxy + dx²−y² − (dxz + dyz)/2 − dz² is −0.15, with z along the axis of Vzz. These counts move charge from anions to cations, so they compare only between sites with like neighbours, and to about 0.03 electron. A positive imbalance makes Vzz more positive, but uneven p orbitals, which aren't counted, often outweigh it.", "The remaining notes are on the crystal's structure and ground state.", "In our tests on compounds of Rh, Ir, Pd, Pt or Au with oxygen or a halogen, so narrow a gap in r²SCAN was typically 45 to 65% narrower than HSE06's, which may itself be too wide."]}, "run_times": {"this_property": ["r²SCAN single point with electric field gradients (26 atoms, 108 k-points): 14 s on 16 vCPUs (AMD EPYC).", "r²SCAN single point (26 atoms, 108 k-points): 24 s on 16 vCPUs (AMD EPYC).", "Together these used 10 vCPU-minutes."]}}